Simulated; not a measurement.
{"property": "how strain changes a hop's barrier", "host": "bcc Mo", "formula": "Mo", "defect": "an interstitial H", "symbol": "H_i", "method": "Plane-wave PAW DFT, in a supercell of 128 sites with 4×4×4 k-points, Methfessel–Paxton smearing of 0.2 eV and the defect's own symmetry, at 0 K and without vibrations, dispersion or spin–orbit coupling. The starts are the lowest form and the highest saddle of the lowest path for long-range travel that a search with elastic bands had found in r²SCAN, without strain and with an older build. PBEsol relaxed the atoms to 0.005 eV/Å without strain, and to 0.01 at each strain of the series. The saddle, to twice those forces, came from a minimum-mode search on 2×2×2 k-points that tested its curvature and order once but not its ends, and was mostly followed by relaxations across that mode and our own Newton steps along it. r²SCAN and RPBE each moved the atoms again, without strain. Each method has its own lattice and elastic constants, and its cutoff's middle is 510 eV in PBEsol, 570 eV in r²SCAN and 510 eV in RPBE. Each relaxed cell was searched for lower electronic states of that symmetry. A strained one starts from the unstrained structure and magnetic order, so another form may come lower under strain. Dipoles come from the stress less the perfect supercell's, averaged over the defect's own symmetry.", "known_error": "This kind missed its check against measurements. The main methods missed five measured migration volumes, all small and four of them in metals, by 93% of their mean size on average, and one in its sign. PBEsol came within 15% on average of ten activation volumes of diffusion in Cu, Ag, Au and Al, but those are mostly the vacancy's formation. Five interstitials' anisotropies at rest in bcc metals came within 4% on average, though four were measured only as one range. No compound or saddle's anisotropy was checked. The k-mesh suits the barrier and the migration volume, in which its error mostly cancels, but is coarse for each state's own relaxation volume and dipole. ", "definitions": "Strain and stress are positive in tension. The conventional cell's a lies along x and its b in the plane of x and y, and tensors are listed as xx, yy, zz, yz, xz and xy. The elastic dipole is minus the formation energy's slope in the strain, with the atoms' chemical potentials fixed. The relaxation volume is that energy's slope in the pressure, where 1 Å³ is 6.24 meV/GPa. It's the crystal's change of volume at a fixed number of sites. An atom's listed neighbours are only its nearest, and may leave out bonds that are over about a tenth longer. The barrier is the saddle's energy over the lowest form's, which needn't lie beside it, and leaves out the defect's formation. The migration dipole is the saddle's less the mean over the lowest form's orientations, and a positive migration volume means that pressure raises the barrier. Under biaxial strain the crystal is a film on the named plane with a free face, and under uniaxial stress a bar along the named direction with free sides, both by linear elasticity. Slopes are for the printed orientation under each equivalent plane or direction. The series takes at each sign the one that lowers the energy most, as if the defect could turn, and does so for the form and the saddle separately, so it gives the easiest copy of this hop, which needn't be enough for long-range travel. The barrier's slopes hold only while a strain splits the lowest form's orientations by less than kT.", "notes": [], "host_crystal": {"space_group": "Im-3m", "a_b_c_Å": {"PBEsol": [3.13, 3.13, 3.13], "r²SCAN": [3.151, 3.151, 3.151], "RPBE": [3.175, 3.175, 3.175]}, "volume_per_atom_Å3": {"PBEsol": 15.33, "r²SCAN": 15.64, "RPBE": 16.0}, "bulk_modulus_GPa": {"PBEsol": 280, "r²SCAN": 272, "RPBE": 249}, "elastic_constants_in_PBEsol_GPa": {"C11": 498, "C12": 171, "C44": 106}}, "lowest_form": {"structure_in_PBEsol": {"point_group_within_0.04_Å": "-42m", "in_words": "One H lies between the sites, with 4 Mo at 1.82 Å.", "nearest_atoms_Å": ["H 0.00 0.00 0.00", "Mo 1.63 0.00 0.82", "Mo -1.63 0.00 0.82", "Mo 0.00 1.63 -0.82", "Mo 0.00 -1.63 -0.82"]}, "Bader_charges_and_volumes_in_PBEsol": "H -0.49 e and 3.2 Å³", "elastic_dipole_eV": {"PBEsol": [5.2, 5.2, 4.7, 0.0, 0.0, 0.0], "r²SCAN": [5.3, 5.3, 4.8, 0.0, 0.0, 0.0], "RPBE": [4.9, 4.9, 4.5, 0.0, 0.0, 0.0]}, "relaxation_volume_Å3": {"PBEsol": 2.9, "r²SCAN": 3.0, "RPBE": 3.1}}, "saddle": {"structure_in_PBEsol": {"point_group_within_0.04_Å": "mm2", "in_words": "One H lies between the sites, with 3 Mo at 1.76 to 1.82 Å and 2 Mo at 2.26 Å.", "nearest_atoms_Å": ["H 0.00 0.00 0.00", "Mo -0.36 1.69 -0.36", "Mo -0.36 -1.69 -0.36", "Mo 1.28 0.00 1.28", "Mo -1.90 0.00 1.23", "Mo 1.23 0.00 -1.90"]}, "Bader_charges_and_volumes_in_PBEsol": "H -0.47 e and 3.3 Å³", "elastic_dipole_eV": {"PBEsol": [3.7, 8.0, 3.7, 0.0, 1.1, 0.0], "r²SCAN": [3.9, 7.9, 3.9, 0.0, 1.2, 0.0], "RPBE": [3.6, 7.4, 3.6, 0.0, 1.1, 0.0]}, "relaxation_volume_Å3": {"PBEsol": 2.9, "r²SCAN": 3.1, "RPBE": 3.1}}, "hop": {"largest_moves_between_its_ends": "H by (0.8, 0.0, -0.8) Å", "barrier_eV": {"PBEsol": 0.16, "r²SCAN": 0.17, "RPBE": 0.16}, "migration_dipole_eV": {"PBEsol": [-1.3, 2.9, -1.3, 0.0, 1.1, 0.0], "r²SCAN": [-1.2, 2.8, -1.2, 0.0, 1.2, 0.0], "RPBE": [-1.1, 2.7, -1.1, 0.0, 1.1, 0.0]}, "migration_volume_Å3": {"PBEsol": 0.1, "r²SCAN": 0.1, "RPBE": 0.1}, "slopes_of_the_barrier": {"meV_per_%_of_biaxial_strain": {"(1 1 0), (1 -1 0), (0 1 -1), (0 1 1)": {"PBEsol": 12, "r²SCAN": 11, "RPBE": 10}, "(1 0 -1)": {"PBEsol": -50, "r²SCAN": -50, "RPBE": -46}, "(1 0 1)": {"PBEsol": -6, "r²SCAN": -4, "RPBE": -5}}, "meV_per_%_of_strain_under_uniaxial_stress": {"[1 0 0], [0 0 1]": {"PBEsol": 17, "r²SCAN": 16, "RPBE": 15}, "[0 1 0]": {"PBEsol": -36, "r²SCAN": -34, "RPBE": -32}}}, "classical_rates_with_an_assumed_prefactor_of_1e13_per_s": {"at_400_°C": "A method's barrier is under 3 kT, so such a rate doesn't apply."}}, "agreement_of_the_methods": "Each of the defect's volumes and slopes has 3 methods. Of the 6 that aren't close to zero, they agree on every sign, and their range is a median 9% of the largest size.", "series_in_PBEsol": {"hydrostatic_pressure": {"volume_change_%": [-1.5, 0.0, 1.5], "pressure_GPa": [4.34, 0.0, -4.06], "lowest_form": {"mean_distance_from_H_to_its_4_nearest_Mo_Å": [1.816, 1.825, 1.834]}, "saddle": {"mean_distance_from_H_to_its_3_nearest_Mo_Å": [1.772, 1.78, 1.789]}, "barrier_eV": [0.166, 0.164, 0.162]}, "biaxial_strain_on_(1 1 0)_unless_another_is_named": {"strain_%": [-2.0, -1.0, 0.0, 1.0, 2.0], "stress_GPa": [-10.18, -4.84, 0.0, 4.37, 8.28], "volume_change_per_unit_strain": 1.09, "lowest_form": {"plane": ["(1 1 0)", "(1 1 0)", null, "(1 0 -1)", "(1 0 -1)"], "mean_distance_from_H_to_its_4_nearest_Mo_Å": [1.815, 1.82, 1.825, 1.833, 1.843]}, "saddle": {"plane": ["(1 1 0)", "(1 1 0)", null, "(1 0 -1)", "(1 0 -1)"], "mean_distance_from_H_to_its_3_nearest_Mo_Å": [1.778, 1.779, 1.78, 1.798, 1.816]}, "barrier_eV": [0.144, 0.154, 0.164, 0.119, 0.079]}, "uniaxial_stress_along_[1 0 0]_unless_another_is_named": {"strain_%": [-1.0, 0.0, 1.0], "stress_GPa": [-4.2, 0.0, 4.0], "volume_change_per_unit_strain": 0.49, "lowest_form": {"direction": ["[0 0 1]", null, "[1 0 0]"], "mean_distance_from_H_to_its_4_nearest_Mo_Å": [1.824, 1.825, 1.83]}, "saddle": {"direction": ["[1 0 0]", null, "[0 1 0]"], "mean_distance_from_H_to_its_3_nearest_Mo_Å": [1.784, 1.78, 1.795]}, "barrier_eV": [0.15, 0.164, 0.131]}}, "run_times": ["PBEsol relaxation and search for lower states of the perfect supercell, in the DFT code (128 atoms): 162 s on 32 vCPUs (AMD EPYC).", "PBEsol relaxation and search for lower states, in the DFT code (129 atoms): 552 s on 32 vCPUs (AMD EPYC).", "PBEsol relaxations and searches for lower states under strain of the perfect supercell, in the DFT code, 6 runs (128 atoms): 191 to 1,228 s each on 32 vCPUs (AMD EPYC).", "PBEsol relaxations and searches for lower states under strain, in the DFT code, 3 runs (129 atoms): 803 to 2,547 s each on 32 vCPUs (AMD EPYC).", "PBEsol relaxations and searches for lower states under strain, in the DFT code, in which at least one calculation stopped for want of memory (129 atoms): 1,338 s on 32 vCPUs (AMD EPYC).", "PBEsol saddle search, in the DFT code (129 atoms): 706 s on 32 vCPUs (Intel Xeon).", "PBEsol saddle search and search for lower states, in the DFT code (129 atoms): 680 s on 32 vCPUs (AMD EPYC).", "PBEsol saddle searches and searches for lower states under strain, in the DFT code, 3 runs (129 atoms): 1,323 to 4,124 s each on 32 vCPUs (AMD EPYC, Intel Xeon).", "PBEsol saddle searches and searches for lower states under strain, in the DFT code, in which at least one calculation stopped for want of memory (129 atoms): 344 s on 32 vCPUs (AMD EPYC).", "r²SCAN relaxation and search for lower states of the perfect supercell, in the DFT code (128 atoms): 108 s on 32 vCPUs (AMD EPYC).", "r²SCAN relaxation and search for lower states, in the DFT code (129 atoms): 447 s on 32 vCPUs (AMD EPYC).", "r²SCAN saddle search and search for lower states, in the DFT code (129 atoms): 585 s on 32 vCPUs (AMD EPYC).", "RPBE relaxation and search for lower states of the perfect supercell, in the DFT code (128 atoms): 86 s on 32 vCPUs (AMD EPYC).", "RPBE relaxation and search for lower states, in the DFT code (129 atoms): 228 s on 32 vCPUs (AMD EPYC).", "RPBE saddle search and search for lower states, in the DFT code (129 atoms): 323 s on 32 vCPUs (AMD EPYC)."]}